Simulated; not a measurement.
{"title": "Cd dissolved in Ir", "series": ["Cd in elemental metals, on the host's site", "Guests in Ir, on the host's site"], "method": "Plane-wave PAW DFT in our DFT code, in a neutral periodic cell of the ideal crystal, of fixed size, at 0 K, with no zero-point energy or spin–orbit coupling. The learned potential PET-OMat-S 1.0 proposed starting structures, and gives none of the values. r²SCAN relaxed them with quicker settings: a 2×2×2 k-mesh, a smearing of 0.2 eV, coarser grids, larger cores for a host's late metals, and plane waves that fade out around 390 eV. r²SCAN's energies are single points at those structures, on a 6×6×6 mesh (interpolated from a coarser one) with that cutoff at 570 eV and a search for lower electronic and magnetic states, and are extrapolated from a smearing of 0.1 eV to none. PBEsol, RPBE and optB86b-vdW gave single points on the coarse mesh, with spin only where r²SCAN has moments and with those structures stretched to each one's own lattice, and take r²SCAN's correction for the mesh.", "definitions": "A solution energy is that of putting one guest atom in the crystal, and is positive where that costs energy. The guest comes from hexagonal close-packed Cd. A removed host atom joins the host. A relaxation volume is by how much the defect would swell a free crystal, from the cell's pressure. The strain energy is roughly what that swelling would take off the solution energy, and hasn't been taken off. A route's highest saddle includes the making of any vacancy, and so is its activation energy in equilibrium, along its easiest direction. Routes and sites that aren't listed aren't compared, and may be lower.", "known_errors": "These solution energies haven't been checked against measurements. In metals, solutes' activation energies by vacancies were on average 6% off the measured ones, and their differences 74%. That misses our mark for the differences. In tests, a final mesh 1.6 times as dense moved 9 solution energies by 0.03 eV on average (0.9% of their size, and 0.06 eV at most). Cells of twice the size moved 15 solution energies by 0.05 eV on average (1.4% of their size, and 0.19 eV at most). VASP in our DFT code's place moved 9 solution energies by 0.01 eV on average (0.3% of their size, and 0.03 eV at most).", "host": {"name": "Ir", "structure": "face-centred cubic", "space_group": "Fm-3m (225)", "r²SCAN lattice constants, Å": [3.845, 3.845, 3.845], "r²SCAN bulk modulus, GPa": 377, "supercell": "108 sites, at least 11.53 Å from their images"}, "sites": {"on the Ir site": {"solution energy, eV": {"r²SCAN": 1.05, "PBEsol": 1.11, "RPBE": 1.14, "optB86b-vdW": 1.03}, "agreement": "r²SCAN, PBEsol, RPBE and optB86b-vdW put it from 1.03 to 1.14 eV, a spread of 10% of r²SCAN's value.", "in r²SCAN": {"guest's nearest atoms' distances, Å": {"Ir": [2.76, 2.76, 2.76, 2.77, 2.77, 2.77, 2.77, 2.77, 2.77, 2.77, 2.77, 2.77]}, "guest's Bader charge, e": 0.61, "guest's Bader volume, Å³": 12.1, "guest's moment, μB": 0.0, "relaxation volume, Å³": 3.9, "those distances in the perfect crystal, Å": {"Ir": [2.72, 2.72, 2.72, 2.72, 2.72, 2.72, 2.72, 2.72, 2.72, 2.72, 2.72, 2.72]}, "guest's distance from the site, Å": 0.0, "largest move of a host atom, Å": 0.05, "strain energy of the fixed cell, eV": 0.01, "atoms around the guest (x y z from it, Å)": "Ir 1.95 0.00 1.96; Ir 1.95 1.95 0.00; Ir 0.00 1.95 1.95; Ir 1.95 -1.96 0.00; Ir 1.95 0.00 -1.96; Ir 0.00 -1.96 1.95; Ir 0.00 1.95 -1.96; Ir -1.96 1.95 0.00; Ir -1.96 0.00 1.95; Ir 0.00 -1.96 -1.96; Ir -1.96 -1.96 0.00; Ir -1.96 0.00 -1.96"}}}, "compared": {"each route's highest saddle over the guest on its lowest site, eV": {"by vacancies": {"r²SCAN": 3.96, "PBEsol": 4.3, "RPBE": 3.62, "optB86b-vdW": 4.02}}}, "run_times": ["r²SCAN relaxation of the perfect supercell, in our DFT code (108 atoms): 62 s on 16 vCPUs (AMD EPYC).", "r²SCAN single points at the full cutoff, on the fine mesh with a search for lower electronic states, and on the coarse mesh, in our DFT code (108 atoms): 1,034 s on 16 vCPUs (AMD EPYC).", "single points in PBEsol, RPBE, optB86b-vdW, in our DFT code (108 atoms): 226 s on 8 vCPUs (AMD EPYC).", "relaxations of a reference crystal or molecule in each functional, in our DFT code, 4 runs (1 to 2 atoms): 8 to 29 s each on 8 vCPUs (AMD EPYC, AMD EPYC 9755).", "a search for single sites' forms with the learned potential PET-OMat-S 1.0, which only proposes structures (108 atoms): 49 s on 4 vCPUs (AMD EPYC).", "r²SCAN relaxations of one site, in our DFT code (108 atoms): 74 s on 8 vCPUs (AMD EPYC 9755).", "r²SCAN single points at the full cutoff, on the fine mesh with a search for lower electronic states, and on the coarse mesh, in our DFT code (108 atoms): 49 s on one H100.", "single points in PBEsol, RPBE, optB86b-vdW, in our DFT code (108 atoms): 14 s on one H100."]}